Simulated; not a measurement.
{"subject": "Diffusion of one Pb adatom on Ge(100)-(2×1), with one H on each dimer atom", "series": ["Adatoms on Ge(100)-(2×1), with one H on each dimer atom, in which the adatom changes"], "substrate": "The cell has Ge₅₆H₂₄ and one adatom, in 11.31 × 11.31 Å at 90°, and is 26.2 Å high. The slab was cut from the bulk crystal, with 7 atomic layers and an H-capped back. The lowest 2 layers and their H are held. Its lattice constants are r²SCAN+rVV10's. The clean slab was relaxed in each semilocal method, also from one random shake, which found nothing lower by over 0.02 eV.", "method": {"r²SCAN+rVV10": "Plane-wave PAW in the DFT code, with a cutoff of 510 eV (the middle of a smooth one), 2 × 2 k-points shifted off Γ, Gaussian smearing of 0.01 eV extrapolated to zero, and a dipole correction. Spin is collinear, with a free moment. Each site and saddle is converged to 0.03 eV/Å on DFT's own forces, and each saddle's DFT curvature along its path is negative or nearly zero, unless a doubt says otherwise. Forces had an SCF tolerance of 1e-6 eV an atom, which is looser than the default. Each energy had the default, and the program's search for lower electronic states.", "rev-vdW-DF2": "Converged in the same way in the same cell, with a cutoff of 510 eV. Its points began at r²SCAN+rVV10's, and it had no search of its own for other sites or paths.", "PBEsol": "Converged in the same way in the same cell, with a cutoff of 510 eV. Its points began at r²SCAN+rVV10's, and it had no search of its own for other sites or paths.", "HSE06+D3(BJ)": "Single points on r²SCAN+rVV10's structures, at 510 eV, with the search for lower electronic states. D3 has its published weights, under which its coefficients can jump along a path, so the barriers are HSE06's without it. Only each route's highest saddle was repeated.", "search": "The learned potential PET-MAD-S v1.6.0, corrected to this case's 345 r²SCAN+rVV10 points, proposed the structures. From 16 unlike places it found 36 sites and traced 73 paths between sites. Exchange with the surface's atoms isn't covered. Every energy here is DFT's, but which sites a saddle joins, and the stability of each point in other directions, rest on that corrected potential. Two uncorrected potentials also relaxed starts on and between the surface's caps. DFT tried 4 proposals of theirs, which gave no site under the lowest until then. Routes that stop at a minimum beneath the surface weren't sought.", "left_out": "The energies have no zero-point or thermal part, and no spin–orbit coupling. The cell is neutral, and the surface has no defects but those named."}, "known_errors": ["Against 87 measured barriers on flat faces, mostly of metals, r²SCAN+rVV10's median error is 26% (0.08 eV), more often too high than too low, which misses our mark of 20%. Between cases that share an adatom or a substrate and differ by over 0.1 eV, it has the right order in 169 of 186 pairs, with a mean error of 47% of the mean difference. The measurements have errors too, and those of different laboratories sometimes differ severalfold. Only 9 of them aren't on metals (Ge(001), Si(001), TiO2(110), graphene), and there the median error is 31% (0.09 eV), or 26% in PBEsol.", "Against 26 measured adsorption energies of metal atoms, nearly all on metals, r²SCAN+rVV10's median error is 26% (0.53 eV; always guessing the measured median gives 15%), and it binds too strongly in 21. That misses our mark of 10%.", "A harder search from other starts, begun on another potential, was made for 19 random cases of this sort (4 slower ones, on the less symmetric faces above all, had not ended, and may do worse). It changed 1 of 18 barriers by over 0.03 eV (+0.12 eV), and 3 more had a value in only one of the searches. Rearranged structures are only met by chance, and it met one over 0.1 eV below the usual search's lowest in 4 of those cases. In one its lowest site was 0.1 eV (3%) lower.", "Thicker or wider slabs of this sort weren't tried with an adatom."], "meanings": "An adsorption energy is from the clean slab and the free atom, and is negative where the atom binds. A barrier for hopping is the highest saddle on the lowest route that was found from the adatom's lowest site to a copy of it, less that site's energy. A structure counts as rearranged, and not as a site, if an atom of the slab has left its place, or if the adatom lies over 2 Å below where it would touch the slab from above (by covalent radii). Hydrogen isn't counted in that height, and at a site the hydrogens may have turned, and one may have left its atom, by up to 4.2 Å.", "doubts": ["Some of these results are doubtful; see the notes after them."], "energies_eV": {"barrier for hopping, in the easiest direction": {"r²SCAN+rVV10": 1.368, "rev-vdW-DF2": 1.304, "PBEsol": 1.153, "HSE06": 1.485}, "adsorption energy": {"r²SCAN+rVV10": -2.187, "rev-vdW-DF2": -2.287, "PBEsol": -2.321, "HSE06+D3(BJ)": -2.345}, "adsorption energy in a structure with a surface bond to H opened": {"r²SCAN+rVV10": -1.702, "rev-vdW-DF2": -1.866, "PBEsol": -1.971}}, "agreement_between_methods": ["The barrier for hopping spans 0.332 eV among these 4 methods, or 25% of their mean size.", "The adsorption energy spans 0.158 eV among these 4 methods, or 7% of their mean size.", "The adsorption energy in a structure with a surface bond to H opened spans 0.269 eV among these 3 methods, or 15% of their mean size.", "They agree on the sign of each energy that more than one of them gives."], "rates_per_second": {"about": "At 25, 100, 250 and 400 °C, for crossing one copy of that saddle from the site that its barrier counts from, by transition-state theory with no tunnelling or recrossing. The prefactors haven't been checked against measurements, and an error of 0.1 eV in a barrier changes a rate 49-fold at 25 °C and 5.6-fold at 400 °C.", "hopping, in the easiest direction": {"prefactor": "6.2e12, 7.8e12, 1.1e13, 1.4e13 (assumed to be kT/h, so these rates may be tenfold off or more)", "r²SCAN+rVV10": "4.7e-11, 2.6e-6, 7.2e-1, 8.0e2", "rev-vdW-DF2": "5.6e-10, 1.9e-5, 3.0e0, 2.4e3", "PBEsol": "2.0e-7, 2.1e-3, 8.5e1, 3.3e4", "HSE06": "4.9e-13, 6.8e-8, 5.4e-2, 1.1e2", "fastest_over_slowest": "4.1e5, 3.0e4, 1.6e3, 3.1e2"}}, "routes_in_r²SCAN+rVV10": {"barrier for hopping, in the easiest direction": "Routes of this height span the whole plane. On the corrected potential one of them has 7 moves, of 1.0, 0.3, 3.2, 1.9, 3.2, 0.3 and 1.0 Å, and advances by (-5.6, 5.6) Å. At its highest saddle it is mostly the surface's atoms that move."}, "sites_and_saddles_in_r²SCAN+rVV10": {"lowest site": {"nearest_neighbours_A": "2 Ge at 2.74", "height_over_the_clean_slab's_outermost_atom_A": 0.47, "most_displaced_atom_of_the_slab": "H, by 1.71 Å, with its neighbours 1 Ge at 1.55 Å", "adatom's_Bader_charge_e": 0.46, "adatom's_Hirshfeld_moment_muB": 0.0, "highest_filled_and_lowest_empty_level_at_the_sampled_k_points_from_the_vacuum_eV": {"r²SCAN+rVV10": [-4.6, -3.72], "HSE06+D3(BJ)": [-4.76, -3.54]}, "atoms_around_the_adatom_A": "Pb 0.00 0.00 0.00; Ge -0.78 1.98 -1.72; Ge 1.98 -0.78 -1.72; H 2.95 -1.82 -1.11; H -1.82 2.95 -1.11; H -3.48 -0.97 -0.48; H -0.97 -3.48 -0.48; Ge 0.57 -2.17 -3.18; Ge -2.17 0.57 -3.18; Ge -1.33 -3.11 -1.93; Ge -3.11 -1.33 -1.93"}, "saddle of the hop": {"energy_over_the_lowest_site_eV": 1.368, "nearest_neighbours_A": "1 Ge at 2.87, 1 Ge at 2.92", "height_over_the_clean_slab's_outermost_atom_A": -0.44, "most_displaced_atom_of_the_slab": "H, by 1.09 Å, with its neighbours 1 Ge at 1.56 Å", "adatom's_Bader_charge_e": 0.24, "adatom's_Hirshfeld_moment_muB": 0.99, "cell's_moment_muB": 2.0, "highest_filled_and_lowest_empty_level_at_the_sampled_k_points_from_the_vacuum_eV": {"r²SCAN+rVV10": [-4.11, -3.79], "HSE06+D3(BJ)": [-4.19, -3.62]}, "adatom's_rough_share_of_the_motion_along_the_path": 0.11, "atoms_around_the_adatom_A": "Pb 0.00 0.00 0.00; Ge 1.85 -0.47 -2.14; Ge 0.85 -2.68 -0.76; H -2.67 1.19 0.46; H 0.39 -3.08 0.67; Ge -1.12 2.44 -2.25; Ge -3.03 1.52 -1.01; H 3.46 0.84 0.47; Ge 0.40 0.98 -3.58; Ge 3.80 0.44 -0.98; H 0.22 3.92 0.44; Ge -0.94 -3.42 -2.26"}, "other site 1": {"energy_over_the_lowest_site_eV": 0.418, "nearest_neighbours_A": "1 Ge at 2.65, 1 Ge at 2.77, 1 Ge at 2.98", "height_over_the_clean_slab's_outermost_atom_A": -0.87, "most_displaced_atom_of_the_slab": "H, by 2.46 Å, with its neighbours 1 Ge at 1.56 Å", "adatom's_Bader_charge_e": 0.42, "adatom's_Hirshfeld_moment_muB": 0.0, "highest_filled_and_lowest_empty_level_at_the_sampled_k_points_from_the_vacuum_eV": {"r²SCAN+rVV10": [-4.74, -3.55]}, "atoms_around_the_adatom_A": "Pb 0.00 0.00 0.00; Ge 1.28 -2.29 0.39; Ge 2.04 0.57 -1.79; Ge -0.63 -2.37 -1.69; H -2.36 2.20 0.86; H 0.58 -3.42 1.20; Ge -2.74 2.54 -0.59; Ge -2.15 -0.86 -3.08; Ge 0.69 2.05 -3.19; Ge -0.87 3.47 -1.88; Ge -3.70 0.63 -1.81; H 3.64 1.89 0.85"}, "structure with a surface bond to H opened": {"found": "Apart from the search, by a relaxation that began with the atom inside such a bond. Here one Ge–H bond has gone from 1.54 to 3.18 Å, with that H 1.86 Å from the adatom. Any other method relaxed this structure.", "nearest_neighbours_A": "1 H at 1.86, 1 H at 2.43, 1 Ge at 2.75, 1 Ge at 3.16", "height_over_the_clean_slab's_outermost_atom_A": 1.21, "most_displaced_atom_of_the_slab": "H, by 2.60 Å, with its neighbours 1 Pb at 1.86 Å", "adatom's_Hirshfeld_moment_muB": 0.0, "atoms_around_the_adatom_A": "Pb 0.00 0.00 0.00; H 1.40 1.20 -0.21; H 1.47 -1.45 -1.28; Ge -0.71 0.76 -2.54; Ge 1.09 -1.04 -2.78; H -3.83 -1.78 -1.20"}}, "clean_surface": {"band_edges_on_a_Γ_centred_2x2_mesh_from_the_vacuum_eV": {"r²SCAN+rVV10": [-4.9, -3.54], "HSE06+D3(BJ)": [-5.07, -3.34]}, "the_same_at_the_k_points_of_the_adatom's_runs,_which_can_miss_the_edges": {"r²SCAN+rVV10": [-4.93, -3.54], "HSE06+D3(BJ)": [-5.11, -3.32]}}, "free_atom": {"moment_muB": {"r²SCAN+rVV10": 2.0, "rev-vdW-DF2": 2.0, "PBEsol": 2.0, "HSE06+D3(BJ)": 2.0}, "has_fractional_occupations_in": ["rev-vdW-DF2", "PBEsol"]}, "notes_on_the_results": {"doubts": ["The search's lowest site opens no bond of the surface's caps. A separate start, with the atom inside one of the surface's bonds to H, ended with one Ge–H bond open, 0.49 eV higher in r²SCAN+rVV10. That is only a local minimum, and the search itself converged a lower one with such a bond open, 0.30 eV above its lowest site.", "The search in r²SCAN+rVV10 ended with a site or path that DFT hadn't converged and that might change a barrier.", "The search in r²SCAN+rVV10 stopped at its limit of paths or time, with rival routes untraced, so a barrier may be too high, and the direction that is called the easiest is only the easiest that was found.", "In r²SCAN+rVV10 the routes are those of an earlier round of the search. The last round's corrected potential lost one of them, or put its site or top at a point that DFT hadn't converged, within 0.1 eV.", "In r²SCAN+rVV10 and HSE06+D3(BJ) the spin differs between a site and its saddle. The barrier assumes that it changes freely, and a crossing of the two states elsewhere on the path could lie higher."]}, "run_times": ["r²SCAN+rVV10 relaxation of a clean slab (80 atoms): 104 s on 16 vCPUs (AMD EPYC).", "search for sites and paths on the learned potential PET-MAD-S v1.6.0 (81 atoms): 365 s on 8 vCPUs (Intel Xeon).", "r²SCAN+rVV10 single points that steer the search in the DFT code, 112 runs (81 atoms): 13 to 35 s each on one H100.", "search for sites and paths on the learned potential PET-MAD-S v1.6.0, corrected to the DFT points so far (81 atoms): 4,032 s on 8 vCPUs (AMD EPYC).", "search for sites and paths on the learned potential PET-MAD-S v1.6.0, corrected to the DFT points so far, 13 runs (81 atoms): 1,806 to 9,981 s each on 16 vCPUs (AMD EPYC, Intel Xeon).", "r²SCAN+rVV10 points that settle a minimum, and its search for lower states, in the DFT code, 11 runs (81 atoms): 37 to 74 s each on one H100.", "r²SCAN+rVV10 points that settle a saddle, and its search for lower states, in the DFT code, 18 runs (81 atoms): 41 to 146 s each on one H100.", "search for sites between the caps, on the learned potential PET-MAD-S v1.6.0 (81 atoms): 99 s on 16 vCPUs (AMD EPYC).", "search for sites between the caps, on the learned potential PET-OMat-S v1.0.0 (81 atoms): 49 s on 16 vCPUs (Intel Xeon).", "r²SCAN+rVV10 single point of a clean slab, with the search for lower states, in the DFT code (80 atoms): 138 s on 16 vCPUs (AMD EPYC).", "r²SCAN+rVV10 states of a free atom in the DFT code (1 atoms): 174 s on 8 vCPUs (AMD EPYC).", "r²SCAN+rVV10 single point of a clean slab, for its band edges, in the DFT code (80 atoms): 9 s on one H200.", "rev-vdW-DF2 relaxation of a clean slab, 2 runs (80 atoms): 44 to 374 s each on 16 vCPUs (AMD EPYC 9755, Intel Xeon 6975P-C).", "rev-vdW-DF2 points that settle a minimum, and its search for lower states, in the DFT code, 2 runs (81 atoms): 31 to 35 s each on one H100.", "PBEsol relaxation of a clean slab, 2 runs (80 atoms): 28 to 129 s each on 16 vCPUs (Intel Xeon).", "PBEsol points that settle a minimum, and its search for lower states, in the DFT code, 2 runs (81 atoms): 29 to 48 s each on one H100.", "rev-vdW-DF2 single point of a clean slab, with the search for lower states, in the DFT code (80 atoms): 160 s on 16 vCPUs (AMD EPYC).", "rev-vdW-DF2 states of a free atom in the DFT code (1 atoms): 73 s on 8 vCPUs (AMD EPYC).", "rev-vdW-DF2 points that settle a saddle, and its search for lower states, in the DFT code, 2 runs (81 atoms): 56 to 59 s each on one H100.", "PBEsol single point of a clean slab, with the search for lower states, in the DFT code (80 atoms): 98 s on 16 vCPUs (Intel Xeon).", "PBEsol states of a free atom in the DFT code (1 atoms): 90 s on 8 vCPUs (AMD EPYC).", "PBEsol points that settle a saddle, and its search for lower states, in the DFT code, 2 runs (81 atoms): 41 to 55 s each on one H100.", "HSE06+D3(BJ) single point of a clean slab, with the search for lower states, in the DFT code (80 atoms): 1,901 s on 32 vCPUs (AMD EPYC 9755).", "HSE06+D3(BJ) states of a free atom in the DFT code (1 atoms): 177 s on 8 vCPUs (AMD EPYC).", "HSE06+D3(BJ) single point of a clean slab, for its band edges, in the DFT code (80 atoms): 112 s on 32 vCPUs (AMD EPYC 9755).", "HSE06+D3(BJ) single points, with the search for lower states, in the DFT code (81 atoms): 115 s on one H100."]}